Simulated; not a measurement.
{"formula": "AsO2", "space_group": "Pnma", "property": "point defect", "of": {"defect": "interstitial H"}, "method": {"name": "r²SCAN+rVV10 supercell at one k-point, searched from several starting structures in PBEsol, corrected for its size, and set against HSE06's band edges", "program": "VASP 6.6.1, with our DFT code for the band edges and the permittivity, and pydefect 0.10.1 for the correction", "known_error": "This sort of defect wasn't checked systematically, but donors' levels deeper than 0.1 eV were 0.4 eV from measured ones on average, and anion vacancies' 0.6 eV; formation energies were 0.5 eV off for Schottky and Frenkel pairs, nearly all in halides, and a like calculation of neutral oxygen vacancies was 0.8 eV off."}, "notes": ["Charges from +1 to −1 were calculated, in a supercell of 96 atoms whose images lie 11.1 Å apart. There, at one mean-value k-point, away from Γ, VASP relaxed 13 defect structures with PBEsol, and then, with r²SCAN+rVV10, the best at each charge that the defect held. A relaxation stops, often at its first step in the second functional, once it is predicted to gain under 4 meV more in the first or 8 meV in the second, and that gain is counted. One that runs out of steps may have up to 50 meV left. The size correction (after Kumagai and Oba) uses a static permittivity of 5.6 to 14.2 by axis.", "Only its likeliest places were calculated, so a lower one may have been missed. Only the nearest neighbours are listed, so longer bonds may be left out. HSE06 often makes so wide a gap too narrow, by a few tenths of an eV or, in the widest, by over 2 eV, so levels may lie further from one edge or both than is given, and one just inside the true gap may be missed. The edges' error also passes into the formation energies of charged states, and of those with a shallow or localised carrier.", "The remaining notes are on the crystal's structure and ground state.", "The gap in r²SCAN+rVV10 is typically 20 to 30% too narrow, by our tests."], "caution": "The crystal's structure or ground state is in some doubt; see the notes after the results.", "values": {"host_band_gap_eV": 5.53, "stable_charges": [1, -1], "transition_levels": [{"charges": "+1/-1", "above_valence_band_eV": 2.96, "below_conduction_band_eV": 2.57}], "formation_energy_with_fermi_level_at_valence_band_top_eV": {"+1": -1.54, "0": 2.04, "-1": 4.38}, "formation_energy_with_fermi_level_in_mid_gap_eV": 1.22, "growth_for_these_energies": {"favours_the_defect": "most", "chemical_potentials_from_elements_at_0_K_eV": {"H": -1.07}, "in_equilibrium_with": ["solid HAs₃O₆ from the Materials Project"]}}, "structure": {"cell": {"a": 8.458, "b": 5.242, "c": 7.251}, "sites": [["As", "4c", 0.0722, 0.25, 0.1731], ["As", "4c", 0.2665, 0.25, 0.8044], ["O", "4c", 0.2495, 0.25, 0.0555], ["O", "4c", 0.4069, 0.25, 0.4434], ["O", "8d", 0.0846, 0.5045, 0.321]], "relaxed_in": "r²SCAN+rVV10", "starting_structure": "a measured one from the Crystallography Open Database"}, "ground_state": {"method": "r²SCAN+rVV10", "program": "our DFT code", "energy_above_hull_meV_per_atom": 0, "magnetic_order": "none"}, "notes_on_the_results": {"notes": ["Aligned by the mean electrostatic potential, HSE06's valence-band top lies 0.57 eV below r²SCAN+rVV10's, and its conduction-band bottom 0.52 eV above r²SCAN+rVV10's, whose gap is 4.45 eV with the supercell's settings. Unless it is said below, a deep level stays put while those edges move, so its depth changes by that edge's shift.", "The level (+1/−1) takes more than one electron at once (negative U), and there the charge 0 lies 0.62 eV higher.", "At a charge of +1, it has 1 O at 1.04 Å, and one O atom has moved 0.8 Å towards it. At a charge of −1, it has 1 O at 0.98 Å, and one O atom has moved 1.3 Å towards it.", "From H₂ gas at 1000 K and 1 bar, whatever else that would form, H⁺ costs −1.90 eV with the Fermi level at the valence-band top.", "In r²SCAN+rVV10 the lowest state at a charge of −1 came from the proton's own structure, and lies 1.39 eV below the best from the other starting structures. From +1 to that state the H stays bonded to O, and one As–O bond lengthens from 1.71 to 2.84 Å.", "H is bonded at −1 as it is at +1, so it isn't a hydride there, and the two electrons are on the host.", "H₂ and O₂ are taken as no richer than at 1000 K and 1 bar, and all else is at 0 K. Steam and hydrogen's other gaseous compounds are counted only as solids at 0 K, so in a crystal that hydrogen reduces easily the true formation energy is higher. With the Fermi level less than 1.54 eV above the valence-band top, or less than 1.15 eV below the conduction-band bottom, its energy is below zero, so it would form until it had pushed the Fermi level back.", "The remaining notes are on the crystal's structure and ground state.", "Only estimates put some other structures of this formula higher, so one may still be lower. They rest partly on a stored DFT result in ABINIT's r²SCAN, shifted by a fit to the scale of our DFT code's r²SCAN+rVV10, and partly on structures that a learned potential relaxed, and DFT didn't."]}, "run_times": {"this_property": ["Our DFT code, r²SCAN single point, 2 runs (24 atoms): 12 s (36 k-points) and 29 s (120 k-points) on 4 vCPUs (AMD EPYC).", "Our DFT code, r²SCAN single point with band energies, 3 runs (24 atoms, 36 k-points): from 8 s (bands at 27 k-points) to 12 s (bands at 66 k-points) on 16 vCPUs (AMD EPYC), summing to 31 s.", "Our DFT code, r²SCAN single point with band energies (24 atoms, 64 k-points, bands at 4 k-points): 18 s on 4 vCPUs (AMD EPYC).", "Our DFT code, HSE06 single point with band energies (24 atoms, 24 k-points, bands at 4 k-points): 97 s on 16 vCPUs (AMD EPYC).", "Our DFT code, r²SCAN DFPT Γ-point phonons, permittivity and Born charges with their ground state (24 atoms, 36 k-points, further k-points of its own for the field's response): 63 s on 16 vCPUs (AMD EPYC).", "pydefect, finite-size charge corrections, 14 runs: 2 to 5 s each on 4 vCPUs (AMD EPYC), summing to 43 s.", "Its runs, timed or not, include those on the perfect crystal, and any on an element, but not those behind its hull of competing phases."]}}